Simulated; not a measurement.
{"formula": "K2Ti6O13", "space_group": "C2/m", "property": "the gap and the moments in a hybrid functional", "method": {"name": "a hybrid functional, starting from the crystal as relaxed in r²SCAN", "program": "dft", "settings": {"hybrid": "r2SCANh"}, "run_in": "r²SCANh", "as_run": ["The DFT code calculated the crystal as relaxed in r²SCAN, with no atom moved, in r²SCANh, which has 10% exact exchange at every range, with the rest of exchange and correlation from r²SCAN."], "in_general": "Bands and any moments are made self-consistent in the hybrid from the ground state's magnetic order, with atoms held and without spin–orbit coupling. The less a crystal screens, the more exact exchange it needs. In our tests against 125 nonmagnetic solids' measured gaps, HSE06 was mostly nearer where PBE0 gave under 5 eV, which averaged 0.5 too wide. PBE0 was nearer above. Beyond 6.5 eV both fell short. The DFT code gives the levels and the moments, and our own scripts find the band edges among them."}, "notes": ["The DFT code calculated the crystal as relaxed in r²SCAN, with no atom moved, in r²SCANh, which has 10% exact exchange at every range, with the rest of exchange and correlation from r²SCAN."], "structure": {"cell": {"a": 15.625, "b": 3.787, "c": 9.138, "beta": 99.81}, "sites": [["K", "4i", 0.4545, 0, 0.2448], ["Ti", "4i", 0.1146, 0, 0.0965], ["Ti", "4i", 0.1709, 0, 0.4376], ["Ti", "4i", 0.2319, 0, 0.7761], ["O", "2a", 0, 0, 0], ["O", "4i", 0.0779, 0, 0.2908], ["O", "4i", 0.1346, 0, 0.6159], ["O", "4i", 0.1669, 0, 0.9157], ["O", "4i", 0.2392, 0, 0.2406], ["O", "4i", 0.2965, 0, 0.5716], ["O", "4i", 0.3581, 0, 0.887]], "relaxed_in": "r²SCAN", "starting_structure": "a measured one from the Crystallography Open Database"}, "values": {"band_gap_by_r²SCANh_in_eV": 4.17}, "notes_on_the_results": {"notes": ["Band gap (r²SCANh): 4.17 eV, indirect, from the zone-boundary point k = (0.5, 0.5, −0.5) to Γ. The least direct gap is 4.25 eV, at the zone-boundary point k = (0.5, 0.5, 0). r²SCAN's own gap is 3.29 eV, and its least direct gap is 3.37 eV. Here k is in the reciprocal axes of the conventional cell."]}, "run_times": {"this_calculation": ["r²SCANh single point with band energies (21 atoms, 25 k-points, bands at 8 k-points): 33 s on 16 vCPUs (AMD EPYC)."]}}